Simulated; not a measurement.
{"formula": "Ca2Pt4InSb3", "space_group": "P-4m2", "property": "optical response and colour of a metal", "method": {"name": "r²SCAN", "program": "dft", "known_error": "In our tests on 21 metals, its reflectance near 633 nm missed the measured one by 4 percentage points in the median, but by 19 to 28 in copper, TiN and AuAl₂, and in an earlier test by 38 in VN."}, "notes": ["The spectrum is that of independent particles, without local fields or spin–orbit coupling. The free electrons' damping isn't calculated, but taken as 0.1 eV. The transitions between bands are smeared by 0.1 eV, and their lifetimes, which would smooth peaks and dips, are left out.", "A reflectance is a flat surface's at normal incidence, and the colour is that of its mirror reflection in daylight. They and ε are means over polarisations. The film is free-standing and has that mean ε, and the sunlight is AM1.5G. The sphere is far smaller than the wavelength, and a value for a range is a mean over photon energy. The dip is the lowest clear local minimum from 390 to 750 nm, and its place is only rough.", "The lowest plasmon is taken as the first energy at which ε₁ rises through zero with an ε₂ under 2, or under 5 if that zero is sharp. The strongest peak of energy loss can lie far higher. Over 8 eV ε₁ often grazes zero, so the plasmon can be many eV wide, and another zero could have counted. Its energy hasn't been tested against measurement."], "structure": {"cell": {"a": 4.531, "c": 10.866}, "sites": [["Ca", "2g", 0, 0.5, 0.2356], ["Pt", "1a", 0, 0, 0], ["Pt", "1b", 0.5, 0.5, 0], ["Pt", "2g", 0, 0.5, 0.633], ["In", "1c", 0.5, 0.5, 0.5], ["Sb", "1d", 0, 0, 0.5], ["Sb", "2g", 0, 0.5, 0.8702]], "relaxed_in": "r²SCAN", "starting_structure": "a calculated one from the Alexandria database"}, "values": {"unscreened_plasma_energy_of_free_electrons_eV": 4.8, "least_unscreened_plasma_energy_over_polarisations_eV": 4.54, "polarisation_of_plasmon_and_onset": "none, as they are those of the mean ε", "lowest_plasmon_eV": 13.32, "interband_onset_eV": null, "reflectance_percent": {"450 nm": 34, "550 nm": 50, "633 nm": 54, "650 nm": 56}, "permittivity_at_633_nm": {"ε1": -4.0, "ε2": 12}, "dip_in_reflectance": {"wavelength_nm": 450, "reflectance_percent": 34}, "interband_ε2": {"0.5 eV": 44, "0.75 eV": 33, "1 eV": 22, "1.25 eV": 15, "1.5 eV": 14, "2 eV": 11, "3 eV": 8.8, "5 eV": 6.8}, "plasmonic_quality_−ε1/ε2_at_633_nm": 0.35, "colour_CIELAB": {"L*": 76, "a*": -3, "b*": 16, "C*": 16}, "sunlight_absorbed_by_an_opaque_piece_percent": 42, "daylight_through_a_10_nm_film_percent": 39, "width_of_hyperbolic_range_eV": 0.0, "absorption_of_a_small_sphere_in_water_um2_per_um3": {"400 to 700 nm": 25, "700 to 1350 nm": 7.6}, "mean_interband_ε2_from_800_to_2500_nm": 24}, "ground_state": {"method": "r²SCAN", "program": "dft", "energy_above_hull_meV_per_atom": 85, "magnetic_order": "none"}, "notes_on_the_results": {"notes": ["The free electrons' plasma energy is 4.80 eV (4.9 across c and 4.5 along c). The mean ε₁ first rises through zero at 2.62 eV, but with an ε₂ of 7.2 that is too damped to count as a plasmon. The lowest zero that is sharp, or has little loss, is the plasmon at 13.32 eV.", "Up to 8 eV, the mean ε₂ of the transitions between bands has a local peak of 8.9 at 3.2 eV. It is already over 1 at 0.3 eV, the lowest energy that is looked at, so no onset is given. A clear window, in which it stays under 1 just above the plasmon, is looked for only where the plasmon lies under 5 eV.", "At 633 nm, by axis, ε is −2.3 + 12i across c and −7.4 + 10i along c. Depending on the polarisation, it reflects 50% across c and 62% along c, a contrast of 12 points.", "Between 0.5 and 5 eV, a small sphere of it in water absorbs with its most prominent peak at 2.51 eV, where its cross-section for each volume is 34 μm² per μm³ and ε is −1.6 + 4.9i. By 5 eV that cross-section has risen further, to 56. The sphere's plasmon needs ε₁ near −3.5 and a small ε₂.", "From 5.08 eV to 5.91 eV, ε₁ is negative for one polarisation and positive for another, and that is the widest of several such stretches. But to count as hyperbolic it has to be larger in size than ε₂ in both, and no such range is 0.05 eV wide. Within that stretch it comes nearest at 5.48 eV, where ε is 0.60 + 7.1i across c and −0.59 + 6.6i along c."]}, "run_times": {"this_property": ["r²SCAN single point with independent-particle optics (10 atoms, 256 k-points, 128-point k-mesh for the optics, 172 bands, k·p interpolation between the k-points): 1.9 min on 4 vCPUs (AMD EPYC)."]}}